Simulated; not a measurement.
{"formula": "AgPuH2Br8", "space_group": "P-1", "property": "effective masses", "method": {"name": "r²SCAN+rVV10 without spin–orbit coupling or phonons, as the bare bands' conductivity masses, averaged over each edge's carriers at 300 K", "program": "The DFT code and BoltzTraP2 26.3.1", "known_error": "We have no test on magnets or on bands as narrow as its electrons', whose masses depend strongly on the functional, and whose real carriers often hop as small polarons."}, "notes": ["A carrier's mass is the harmonic mean over directions.", "The distance to the next band is the least at one k-point, among the states within 0.1 eV of the edge.", "A density-of-states mass is that of one band with both spins which would hold as many carriers.", "The moments are held in their order, which a real crystal may have lost at 300 K. Another order, even of nearly the same energy, can halve or double a heavy mass.", "In reality an actinide's 5f bands are much changed by spin–orbit coupling and by correlation, which are left out, so the figures for any edge that is made of them are only a rough guide.", "Coordinates of k are in the reciprocal axes of the conventional cell.", "The remaining notes are on the crystal's structure and ground state.", "A partly filled 5f shell has several states in r²SCAN, and a calculation can end in one that is up to 0.1 eV per atom above the lowest, with another gap and another ranking of the magnetic orders.", "r²SCAN puts the filled 5f levels of plutonium too high and the empty ones too low, so the real gap may be much wider than r²SCAN's, as it was by 1.5 to 2 eV in our tests of three dioxides.", "r²SCAN+rVV10 can choose the wrong magnetic order, or give one to a crystal that really has none."], "caution": "Some of these results are doubtful; see the notes after them.", "structure": {"cell": {"a": 6.457, "b": 7.464, "c": 6.972, "alpha": 90.08, "beta": 88.66, "gamma": 90.02}, "sites": [["Ag", "1a", 0, 0, 0], ["Pu", "1c", 0, 0.5, 0], ["H", "2i", 0.2592, 0.19, 0.3501], ["Br", "2i", 0.2538, 0.2419, 0.8374], ["Br", "2i", 0.2502, 0.7574, 0.8328], ["Br", "2i", 0.2492, 0.5026, 0.3114], ["Br", "2i", 0.2592, 0.9956, 0.3479]], "relaxed_in": "r²SCAN+rVV10", "starting_structure": "a calculated one from the Alexandria database"}, "values": {"electron_mass_mₑ": 3.3, "electron_masses_by_direction_mₑ": {"at 5° from the normal to the ac plane": 2.0, "at 5° from a": 2.9, "along c": 22}, "electron_density_of_states_mass_mₑ": 3.1, "effective_density_of_conduction_states_at_300_K_per_cm3": 1.3e+20, "conduction_bottom_at": "near k = (0.1, 0.5, −0.15)", "distance_to_the_next_conduction_band_of_its_spin_eV": 0.46, "distance_to_the_conduction_bottom_of_the_other_spin_eV": 1.77, "hole_mass_mₑ": 1.8, "hole_masses_by_direction_mₑ": {"at 3° from [101]": 0.83, "along b": 2.4, "at 7° from [10−1]": 23}, "hole_density_of_states_mass_mₑ": 3.0, "effective_density_of_valence_states_at_300_K_per_cm3": 1.3e+20, "valence_top_at": "near k = (0.34, −0.5, 0.12)", "distance_to_the_next_valence_band_of_its_spin_eV": 0.08, "distance_to_the_valence_top_of_the_other_spin_eV": 0.06}, "ground_state": {"method": "r²SCAN+rVV10", "program": "dft", "energy_above_hull_meV_per_atom": 20, "magnetic_order": "ferrimagnetic", "kind_of_order_is_decided_in_this_method": false}, "notes_on_the_results": {"notes": ["The gap of these bands, 0.25 eV, is well under HSE06's, 0.81, so their edges may be other states than the real ones, or have other shapes.", "The remaining notes are on the crystal's structure and ground state.", "The ground state's moments on plutonium are the spins alone, without the orbital moments that spin–orbit coupling brings. The real moments on plutonium, and their order, may be quite different, or they may vanish.", "The magnetic order is undecided, since the lowest states are too close to rank with confidence.", "The gap depends on the order: in r²SCAN+rVV10 and on the same k-points, another state, with opposed spins and no net moment, has a gap that is 0.09 eV wider."]}, "run_times": {"this_property": ["r²SCAN+rVV10 single point with band energies, 6 runs (12 atoms, 120 k-points, spin-polarised): from 39 s (bands at 2 k-points) to 2.4 min (bands at 82 k-points) on 16 vCPUs, summing to 7.8 min.", "BoltzTraP2, band interpolation and Boltzmann transport (12 atoms, 7 bands, 601 irreducible k-points): 6 s on 4 vCPUs (AMD EPYC).", "Together these used 2.1 vCPU-hours."]}}